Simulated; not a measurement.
{"formula": "La2GeSe", "space_group": "Pmmn", "property": "optical response and colour of a metal", "method": {"name": "r²SCAN+rVV10", "program": "dft", "known_error": "In our tests on 21 metals, its reflectance near 633 nm missed the measured one by 4 percentage points in the median, but by 19 to 28 in copper, TiN and AuAl₂, and in an earlier test by 38 in VN."}, "notes": ["The spectrum is that of independent particles, without local fields or spin–orbit coupling. The free electrons' damping isn't calculated, but taken as 0.1 eV. The transitions between bands are smeared by 0.1 eV, and their lifetimes, which would smooth peaks and dips, are left out.", "A reflectance is a flat surface's at normal incidence, and the colour is that of its mirror reflection in daylight. They and ε are means over polarisations. The film is free-standing and has that mean ε, and the sunlight is AM1.5G. The sphere is far smaller than the wavelength, and a value for a range is a mean over photon energy.", "r²SCAN+rVV10 misplaces the f levels of La, so the transitions from or to them are unreliable."], "caution": "Some of these results are doubtful; see the notes after them.", "values": {"unscreened_plasma_energy_of_free_electrons_eV": null, "polarisation_of_plasmon_and_onset": "none, as they are those of the mean ε", "lowest_plasmon_eV": null, "interband_onset_eV": null, "reflectance_percent": {"450 nm": 34, "550 nm": 32, "633 nm": 34, "650 nm": 35}, "permittivity_at_633_nm": {"ε1": 4.7, "ε2": 9.0}, "interband_ε2": {"0.5 eV": 22, "0.75 eV": 17, "1 eV": 15, "1.25 eV": 12, "1.5 eV": 11, "2 eV": 8.7, "3 eV": 7.9, "5 eV": 8.7}, "colour_CIELAB": {"L*": 64, "a*": 2, "b*": -1, "C*": 2}, "sunlight_absorbed_by_an_opaque_piece_percent": 63, "daylight_through_a_10_nm_film_percent": 47, "width_of_hyperbolic_range_eV": 0.0, "absorption_of_a_small_sphere_in_water_um2_per_um3": {"400 to 700 nm": 15, "700 to 1350 nm": 7.2}, "mean_interband_ε2_from_800_to_2500_nm": 15}, "structure": {"origin_choice": 2, "cell": {"a": 4.384, "b": 6.159, "c": 8.783}, "sites": [["La", "2a", 0.25, 0.25, 0.1189], ["La", "2a", 0.25, 0.25, 0.6325], ["Ge", "2b", 0.25, 0.75, 0.1318], ["Se", "2b", 0.25, 0.75, 0.6219]], "relaxed_in": "r²SCAN+rVV10", "starting_structure": "a calculated one from the Alexandria database"}, "ground_state": {"method": "r²SCAN+rVV10", "program": "dft", "energy_above_hull_meV_per_atom": 11, "magnetic_order": "none"}, "notes_on_the_results": {"notes": ["In this method it is a semimetal, whose few free carriers depend on how the Fermi level is smeared. Their plasma energy comes out about 1.1 eV (1.3 along a, 1.0 along b and 0.9 along c), which is too rough to count as a value, and the plasmon gets none either.", "Up to 8 eV, the mean ε₂ of the transitions between bands has a local peak of 8.7 at 5.0 eV. It is already over 1 at 0.3 eV, the lowest energy that is looked at, so no onset is given.", "At 633 nm, depending on the polarisation, it reflects 31% along a, 39% along b and 34% along c, a contrast of 8 points.", "The absorption of a small sphere of it in water has no strong, clear peak between 0.5 and 5 eV, but rises to 39 μm² per μm³ by 5 eV. The sphere's plasmon needs ε₁ near −3.5 and a small ε₂.", "From 5.87 eV to 6.87 eV, ε₁ is negative for one polarisation and positive for another. But to count as hyperbolic it has to be larger in size than ε₂ in both, and no such range is 0.05 eV wide. Within that stretch it comes nearest at 6.62 eV, where ε is −0.68 + 7.1i along a, −1.1 + 7.5i along b and 0.96 + 6.5i along c.", "The remaining notes are on the crystal's structure and ground state.", "Another structure of this formula, one from Alexandria in space group C2/c, lies 10 meV per atom below the crystal.", "The ground state's bands, in r²SCAN+rVV10, touch or overlap only slightly, and that functional can close a real gap."]}, "run_times": {"this_property": ["r²SCAN+rVV10 single point with independent-particle optics (8 atoms, 240 k-points, 60-point k-mesh for the optics, 166 bands, k·p interpolation between the k-points): 78 s on 4 vCPUs (AMD EPYC)."]}}